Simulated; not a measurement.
{"series": "Cu on Y's site in different crystals", "what_changes": "the host, in order of its band gap", "about": "These values are gathered from the members' own records, and the series may have further members that aren't given here. A pair of members is compared in the methods that have both. The methods disagree on it if two put it in opposite orders, each by more than any stated margin, and it's otherwise too close to tell if one is within that margin. Signs are counted likewise. A percentage is null where the mean size is within the margin. Agreement between methods doesn't show that they're right.", "quantities": [{"quantity": "the donor level, at which it stops being positive, in eV below the conduction-band bottom", "methods_and_checks": ["Each member is one guest atom in a supercell at one k-point, corrected for the cell's size, and usually by a larger cell in r²SCAN, which in narrow gaps has four. With VASP its structures were searched for in PBEsol and relaxed in r²SCAN, with rVV10 where that is named. The hybrids HSE06 and DD-RSH-CAM, in our DFT code, start mainly from those and from each other's, and r²SCAN's levels are set against HSE06's band edges, so the three aren't independent. Spin–orbit coupling is left out. Where an element has several sites, members may be on different ones. A value that isn't settled is left out, and the members' own records have further doubts. On 104 measured levels r²SCAN was 14% of the gap off on average, which passed our mark. It missed on 3d metals on a site and in Ge. On 105 measured levels HSE06 was 13% of the gap off on average, which passed our mark. It missed on 3d metals on a site, on interstitials and in Ge. On 98 measured levels DD-RSH-CAM was 16% of the gap off on average, which passed our mark. It missed on 3d metals on a site, on interstitials, in Ge, on single acceptors, on interstitial hydrogen and on 3d metals. The tests of the method as it's run here weren't blind: the calculation, and our rules for which values count, were refined after results on those cases had been seen, though nothing was fitted to them. In earlier blind tests against measurement, all three passed our mark on hydrogen and missed it on single donors, and r²SCAN passed it on 3d metals and missed it on single acceptors. A level in the gap is never negative, so the tally of signs says nothing here."], "members": [{"member": "YAl3N4 (Cm)", "note": "It is (+2/0) in each method.", "r²SCAN": 2.86, "HSE06": 2.79, "DD-RSH-CAM": 3.03}, {"member": "Y2O3 (Ia-3)", "note": "It is (+2/0) in HSE06. It is (+1/−1) in DD-RSH-CAM. It was also given starting structures that our other runs suggested, which other members may have lacked.", "r²SCAN": 4.74, "HSE06": 4.93, "DD-RSH-CAM": 4.93}], "agreement": {"margin": 0.05, "all methods": {"on_each_member's_sign": {"agree": 2, "disagree": 0}, "on_each_pair's_order": {"agree": 1, "disagree": 0}}, "HSE06 against r²SCAN": {"on_each_member's_sign": {"agree": 2, "disagree": 0}, "on_each_pair's_order": {"agree": 1, "disagree": 0}, "mean_difference": 0.06, "mean_absolute_difference_as_percent_of_the_mean_size": 3.4, "mean_absolute_difference_in_changes_between_members_as_percent_of_their_mean_size": 13.8}, "DD-RSH-CAM against r²SCAN": {"on_each_member's_sign": {"agree": 2, "disagree": 0}, "on_each_pair's_order": {"agree": 1, "disagree": 0}, "mean_difference": 0.18, "mean_absolute_difference_as_percent_of_the_mean_size": 4.7, "mean_absolute_difference_in_changes_between_members_as_percent_of_their_mean_size": 1.1}}}, {"quantity": "the acceptor level, at which it turns negative, in eV above the valence-band top", "methods_and_checks": ["Each member is one guest atom in a supercell at one k-point, corrected for the cell's size, and usually by a larger cell in r²SCAN, which in narrow gaps has four. With VASP its structures were searched for in PBEsol and relaxed in r²SCAN, with rVV10 where that is named. The hybrids HSE06 and DD-RSH-CAM, in our DFT code, start mainly from those and from each other's, and r²SCAN's levels are set against HSE06's band edges, so the three aren't independent. Spin–orbit coupling is left out. Where an element has several sites, members may be on different ones. A value that isn't settled is left out, and the members' own records have further doubts. On 104 measured levels r²SCAN was 14% of the gap off on average, which passed our mark. It missed on 3d metals on a site and in Ge. On 105 measured levels HSE06 was 13% of the gap off on average, which passed our mark. It missed on 3d metals on a site, on interstitials and in Ge. On 98 measured levels DD-RSH-CAM was 16% of the gap off on average, which passed our mark. It missed on 3d metals on a site, on interstitials, in Ge, on single acceptors, on interstitial hydrogen and on 3d metals. The tests of the method as it's run here weren't blind: the calculation, and our rules for which values count, were refined after results on those cases had been seen, though nothing was fitted to them. In earlier blind tests against measurement, all three passed our mark on hydrogen and missed it on single donors, and r²SCAN passed it on 3d metals and missed it on single acceptors. A level in the gap is never negative, so the tally of signs says nothing here."], "members": [{"member": "YAl3N4 (Cm)", "r²SCAN": 1.8, "HSE06": 1.38, "DD-RSH-CAM": 1.64}, {"member": "Y2O3 (Ia-3)", "note": "It is (+1/−1) in DD-RSH-CAM. It was also given starting structures that our other runs suggested, which other members may have lacked.", "r²SCAN": 2.17, "HSE06": 1.56, "DD-RSH-CAM": 2.15}, {"member": "Y3Al5O12 (Ia-3d)", "r²SCAN": 1.67, "HSE06": 1.21, "DD-RSH-CAM": 2.6}], "agreement": {"margin": 0.05, "all methods": {"on_each_member's_sign": {"agree": 3, "disagree": 0}, "on_each_pair's_order": {"agree": 1, "disagree": 2}}, "HSE06 against r²SCAN": {"on_each_member's_sign": {"agree": 3, "disagree": 0}, "on_each_pair's_order": {"agree": 3, "disagree": 0}, "mean_difference": -0.497, "mean_absolute_difference_as_percent_of_the_mean_size": 26.4, "mean_absolute_difference_in_changes_between_members_as_percent_of_their_mean_size": 38.0}, "DD-RSH-CAM against r²SCAN": {"on_each_member's_sign": {"agree": 3, "disagree": 0}, "on_each_pair's_order": {"agree": 1, "disagree": 2}, "mean_difference": 0.25, "mean_absolute_difference_as_percent_of_the_mean_size": 19.7, "mean_absolute_difference_in_changes_between_members_as_percent_of_their_mean_size": 218.0}}}, {"quantity": "formation energy from the elements at 0 K, with the Fermi level in mid-gap, in eV", "methods_and_checks": ["The guest comes from its element at 0 K, and any atom that it replaces returns to its own, so no compound limits their chemical potentials. The Fermi level is in the middle of HSE06's gap, and each method has its own lowest charge there. The elements have r²SCAN's structures and magnetic orders in each method, but for weak moments and moves worth under 0.05 eV, and any change that r²SCAN found in a larger supercell is added in each. Unless it's noted otherwise, the r²SCAN and rev-vdW-DF2 values are VASP's, shifted by our DFT code's difference from it on single points in r²SCAN. The HSE06 value comes from the same code and supercells as its levels, with no dispersion forces. The rev-vdW-DF2 value comes from single points in VASP on r²SCAN's structures and spins, at each charge within 0.5 eV of the lowest in r²SCAN. HSE06's and rev-vdW-DF2's formation energies haven't been checked against measurements."], "members": [{"member": "YAl3N4 (Cm)", "note": "HSE06's value rests on elemental Y, and a hybrid is poorly suited to a metal with partly filled d bands.", "r²SCAN": 4.3, "HSE06": 4.2, "rev-vdW-DF2": 4.12}, {"member": "Y2O3 (Ia-3)", "note": "HSE06's value rests on elemental Y, and a hybrid is poorly suited to a metal with partly filled d bands. It was also given starting structures that our other runs suggested, which other members may have lacked.", "r²SCAN": 9.07, "HSE06": 8.76, "rev-vdW-DF2": 8.88}, {"member": "Y3Al5O12 (Ia-3d)", "r²SCAN": 9.31, "rev-vdW-DF2": 9.2}], "agreement": {"margin": 0.1, "all methods": {"on_each_member's_sign": {"agree": 3, "disagree": 0}, "on_each_pair's_order": {"agree": 3, "disagree": 0}}, "rev-vdW-DF2 against r²SCAN": {"on_each_member's_sign": {"agree": 3, "disagree": 0}, "on_each_pair's_order": {"agree": 3, "disagree": 0}, "mean_difference": -0.16, "mean_absolute_difference_as_percent_of_the_mean_size": 2.1, "mean_absolute_difference_in_changes_between_members_as_percent_of_their_mean_size": 1.6}, "HSE06 against r²SCAN": {"on_each_member's_sign": {"agree": 2, "disagree": 0}, "on_each_pair's_order": {"agree": 1, "disagree": 0}, "mean_difference": -0.205, "mean_absolute_difference_as_percent_of_the_mean_size": 3.1, "mean_absolute_difference_in_changes_between_members_as_percent_of_their_mean_size": 4.4}}}]}